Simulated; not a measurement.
{"formula": "Zn3GaAlSe6", "space_group": "R3", "property": "point defect", "of": {"defect": "Si on Ga's site"}, "method": {"name": "DD-RSH-CAM supercell at one k-point, with the atoms held where r²SCAN left them after a search in PBEsol, and corrected for its size", "program": "VASP 6.6.1, with our DFT code for the band gap and the permittivities, and pydefect 0.10.1 for the correction", "known_error": "Seventeen donors' levels were 0.19 eV from measured ones on average, but the six deeper than 0.1 eV were 0.4 off and the worst 1.7."}, "notes": ["Charges from +1 to −1 were calculated, in a supercell of 55 atoms whose images lie 10.2 Å apart. There, at one mean-value k-point, away from Γ, VASP relaxed eleven defect structures with PBEsol, and then, with r²SCAN, the best at each charge that the defect held. A relaxation stops, often at its first step in the second functional, once it is predicted to gain under 4 meV more in the first or 8 meV in the second, and that gain is counted. One that runs out of steps may have up to 50 meV left. The size correction (after Kumagai and Oba) uses a static permittivity of 9.0 to 9.7 by axis.", "VASP then ran DD-RSH-CAM on four of the defect's structures and on the perfect cell, with the atoms held. Those are the states that were stable in r²SCAN or might become so, and the hybrid hasn't tested any other charge. The valence-band top is the perfect cell's highest level, moved by r²SCAN's step from its k-point to the true top, and the gap of 3.1 eV is DD-RSH-CAM's by our DFT code. DD-RSH-CAM's share of exact exchange falls from 100% at short range to 16% at long range, which is the inverse of the crystal's electronic permittivity, and is half way between at 0.4 Å.", "Only the nearest neighbours are listed, so longer bonds may be left out.", "The remaining notes are on the crystal's structure and ground state.", "The gap in r²SCAN is typically 20 to 30% too narrow, by our tests."], "caution": "Some of these results are doubtful; see the notes after them.", "structure": {"cell": {"a": 6.867, "c": 19.354}, "sites": [["Zn", "9b", 0.0057, 0.3154, 0], ["Ga", "3a", 0, 0, 0.1647], ["Al", "3a", 0, 0, 0.5006], ["Se", "3a", 0, 0, 0.2907], ["Se", "3a", 0, 0, 0.6261], ["Se", "3a", 0, 0, 0.9478], ["Se", "9b", 0.0005, 0.3363, 0.127]], "relaxed_in": "r²SCAN", "starting_structure": "a calculated one, made by putting other elements into a structure from the Materials Project or the Crystallography Open Database and relaxing it with the learned potential PET-OMat"}, "values": {"host_band_gap_eV": 3.12, "stable_charges": [1, -1], "further_charges_may_be_stable": true, "transition_levels": [{"charges": "+1/-1", "above_valence_band_eV": 2.59, "below_conduction_band_eV": 0.53}]}, "ground_state": {"method": "r²SCAN", "program": "our DFT code", "energy_above_hull_meV_per_atom": 22, "magnetic_order": "none"}, "notes_on_the_results": {"notes": ["As the Fermi level rises through the gap, the defect's charge goes from +1 to −1. (+1/−1) lies 2.59 eV above the valence-band top and 0.53 eV below the conduction-band bottom. It takes more than one electron at once, but there the charge 0 lies 0.09 eV higher, so near that a negative U isn't shown.", "Counting from the valence-band top, the study from r²SCAN's energies, in HSE06's gap of 2.6 eV, has (+1/0) at 2.00 eV; (0/−1) unsettled at 2.35 eV. That puts (+1/0) 0.58 eV below HSE06's conduction-band bottom. That study's energy at a charge of 0 isn't plain r²SCAN's, whose self-interaction tends to spread a carrier. The trapped electron's energy is taken from its orbital, as calculated in the same structure without that carrier. Not all of that study's levels are settled.", "At a charge of +1, it has 4 Se at 2.31 Å, where Ga had 4 Se at 2.42 Å. At a charge of −1, it has 4 Se at 2.59 to 2.74 Å, where Ga had 4 Se at 2.42 Å, and lies 0.3 Å off the site.", "With self-interaction taken out, the study in r²SCAN traps an electron 0.58 eV from the conduction-band bottom, at a charge of 0. Methods can differ by half an eV or more on such a carrier, even on one structure."]}, "run_times": {"this_property": ["Our DFT code, r²SCAN DFPT permittivity and Born charges with their ground state (11 atoms, 4×4×4 k-mesh, further k-points of its own for the field's response): 50 s on 16 vCPUs (AMD EPYC).", "Our DFT code, RPA@r²SCAN dielectric matrix at one q-point with its ground state (11 atoms, 4 k-points, 1,099 empty bands, 150 eV screening cutoff): 46 s on 16 vCPUs (Intel Xeon).", "Our DFT code, DD-RSH-CAM single point (11 atoms, 50 k-points): 63 s on 16 vCPUs (AMD EPYC).", "Our DFT code, DD-RSH-CAM's screened stand-in single point with band energies (11 atoms, 50 k-points, bands at 2 k-points): 2.1 min on 16 vCPUs (AMD EPYC).", "Our DFT code, r²SCAN single point (11 atoms, 50 k-points): 6 s on 4 vCPUs (AMD EPYC).", "Our DFT code, HSE06 single point with band energies (11 atoms, 50 k-points, bands at 2 k-points): 2.1 min on 16 vCPUs (Intel Xeon).", "Our DFT code, r²SCAN single point with band energies (11 atoms, 81 k-points, bands at 4 k-points): 8 s on 4 vCPUs (AMD EPYC).", "Our DFT code, r²SCAN DFPT Γ-point phonons, permittivity and Born charges with their ground state (11 atoms, 4×4×4 k-mesh, further k-points of its own for the field's response): 84 s on 16 vCPUs (AMD EPYC).", "pydefect, finite-size charge corrections, 18 runs: 2 to 3 s each on 4 vCPUs, summing to 37 s.", "Its runs, timed or not, include those on the perfect crystal, and the semilocal search for the defect's structures."]}}